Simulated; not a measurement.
{"formula": "Cr2Ni3B6", "space_group": "Amm2", "property": "orbital make-up of the electronic states", "method": {"name": "r²SCAN, with Löwdin's projections of the states", "program": "our DFT code", "known_error": "In our tests on 61 crystals, our DFT code and VASP agreed within 0.05 eV on a centre and 1 point on a share nine times in ten, but another choice of orbitals often changes a share by 10 to 60% of itself, and typically moves a centre by 0.1 eV, or by 0.3 for an early metal's d and 0.7 for a metal's p."}, "notes": ["Our DFT code projects the states on free atoms' orbitals, made orthogonal by Löwdin's method, and our own script averages over energy, so counts and shares are approximate.", "A shell's centre is the mean energy of the middle 80% of its filled states, over all its element's atoms, and its marks are the means around their 10% and 90% points. Its count includes its share of the bonds, so a formally empty shell has one too.", "Energies are from the Fermi level, and states are counted down to −12 eV, or −17 for Cr 3d and B 2p. A shell may have gaps between its marks, so its centre is a mean and needn't be a level. Weight in a distant band can pull a mark far out, and the centre too.", "Densities of states are of both spins, and are converged to about 5%, except beside narrow peaks and in dips. Those at the Fermi level are averaged over about 0.1 eV, so beside a steep edge they take in its tail.", "The rest of the states lies in shells that aren't named, such as most elements' outer s, or in no orbital, as between the atoms. Most metals' empty p shells aren't projected on, so their neighbours' counts and shares take in part of that weight.", "The remaining notes are on the crystal's structure and ground state.", "r²SCAN puts the magnetic metals Cr, Fe and Co too low in energy beside many of their compounds, so one that has been made can seem unstable, most of all where that element is among its competing phases.", "r²SCAN can give a metal moments that are too large, or that the real one lacks, and can choose the wrong order."], "structure": {"cell": {"a": 2.943, "b": 2.948, "c": 19.93}, "sites": [["Cr", "2a", 0, 0, 0], ["Cr", "2a", 0, 0, 0.3828], ["Ni", "2a", 0, 0, 0.6189], ["Ni", "2b", 0.5, 0, 0.1945], ["Ni", "2b", 0.5, 0, 0.8003], ["B", "2a", 0, 0, 0.2749], ["B", "2a", 0, 0, 0.7237], ["B", "2b", 0.5, 0, 0.09], ["B", "2b", 0.5, 0, 0.4573], ["B", "2b", 0.5, 0, 0.5439], ["B", "2b", 0.5, 0, 0.9084]], "relaxed_in": "r²SCAN", "starting_structure": "a calculated one from the Materials Project"}, "values": {"filled_shells": {"Cr 3d": {"electrons_per_atom": 5.2, "centre_eV": -2.85, "lower_mark_eV": -7.2, "upper_mark_eV": -0.4}, "Ni 3d": {"electrons_per_atom": 8.7, "centre_eV": -2.98, "lower_mark_eV": -5.4, "upper_mark_eV": -1.2}, "B 2p": {"electrons_per_atom": 2.6, "centre_eV": -5.92, "lower_mark_eV": -10.6, "upper_mark_eV": -2.4}}, "states_at_the_fermi_level_per_eV_per_atom": 0.47, "mean_states_per_eV_per_atom_in_ranges_from_the_fermi_level": {"−1.5 to 0 eV": 0.49, "−0.3 to 0 eV": 0.46, "0 to 0.3 eV": 0.39, "0 to 1.5 eV": 0.44}, "shares_at_the_fermi_level_percent": {"Cr 3d": 48, "Ni 3d": 32, "B 2p": 16, "the rest": 4}, "states_at_the_fermi_level_per_eV_per_atom_of_its_element": {"Cr 3d": 1.22, "Ni 3d": 0.55, "B 2p": 0.14}}, "ground_state": {"method": "r²SCAN", "program": "our DFT code", "energy_above_hull_meV_per_atom": 36, "magnetic_order": "ferrimagnetic"}, "notes_on_the_results": {"notes": ["Within 1.5 eV of the Fermi level the density of states, per eV and atom and averaged over about 0.1 eV, is highest (0.70) at the lower end of that range. Within 1.5 eV of the Fermi level it is lowest (0.29) at +0.35 eV."]}, "run_times": {"this_property": ["Our DFT code, r²SCAN single point with density of states (22 atoms, 324 k-points, 1,792-point k-mesh for the density of states, spin-polarised): 6.8 min on 16 vCPUs (AMD EPYC)."]}}